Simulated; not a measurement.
{"what": "The passage of one W atom through graphene with a single C vacancy whose 3 rim atoms are replaced by N.", "series": ["Metals through graphene with a single C vacancy whose 3 rim atoms are replaced by N (the metal changes)", "W through openings in graphene (the opening changes)"], "method": "Plane-wave PAW DFT in our DFT code, with a smooth cutoff about 510 eV, Gaussian smearing of 0.05 eV, a dipole correction and a search for lower electronic states at each minimum and top. Structures, and every value that names no other method, are from r²SCAN+rVV10 on a shifted 2×2 k-mesh, at its own lattice constant. The values of HSE06+rVV10, rev-vdW-DF2, RPBE are single points at those structures, and not their own minima or saddles. HSE06's rVV10 has our DFT code's own fitted damping. RPBE has no dispersion. Each value under energies includes the change that r²SCAN+rVV10 gave on a shifted 4×4 k-mesh. The periodic cell is neutral, with one guest, and the sheet free-standing, with no substrate, metal film or field. Energies are static, with no zero-point or thermal terms, and with collinear spin and no spin–orbit coupling.", "search": "The learned potential PET-MAD-S 1.6 proposed the structures: it dropped the atom on up to ten spots of each face (or of one, where they're alike) and put it at 16 random places in the sheet, all within 2.3 Å of the defect's middle, and relaxed 15 ways through, of which 1 had its minima relaxed in DFT. The minima and tops given here were then relaxed in r²SCAN+rVV10, with every atom free and the cell fixed, the tops by a climbing elastic band. The atom was also dropped into the widest channel in r²SCAN+rVV10 itself. The path is the lowest over all those hops, which may be joined through copies by symmetry. Hops that looked far lower than the highest weren't climbed. No path was tried on which the atom stays behind in place of one of the sheet's, so a lower route may exist.", "lab_check": "The barriers are unchecked, as we found no measured one for a metal's passage through a known opening. Against related measurements, mostly on supported sheets or bulk crystals, r²SCAN+rVV10 missed two of our marks. Taking a top under the free atom's energy plus 0.3 eV as passable, it gave 4 of 5 reported outcomes (3 of them inferred with DFT's help), but not the only one that was blocked, Au at bilayer silica. For K on graphene it gave a binding 46% (0.46 eV) stronger, and a height just over 7% lower, than those on graphite, against marks of 25% and 7%. It met our marks on 6 bond lengths in graphene's holes (1.2% off on average; 4 are EXAFS fits of N-doped carbon powders) and on adatoms' sites and magnetism (5 of 6 right, but not Co's site).", "known_errors": "The search can miss a lower path or minimum. A second one, with other random starts and twice the effort, moved 5 of 58 random cases' barriers by over 0.1 eV: one down by 0.4 eV (53%), and four up by 8 to 14%. Another learned potential led DFT to a barrier over 0.1 eV lower in 2 of 27 (by 4 to 5%), and to such a deeper minimum in 1 of 28 (by 7% of its binding). Cells about twice as large moved 10 barriers by 0.05 eV on average (1.5% of their mean, but 45% of the smallest), and their binding energies by up to 7%, though the cases that depend most on the k-mesh weren't among them. In 4 cases VASP, on the same structures, differed by up to 0.02 eV in the barrier (at most 8%) and up to 0.13 eV in the binding energy (29% of that one).", "definitions": "A minimum counts if the guest has pulled none of the sheet's atoms from its place and lies within 3.1 Å of the defect's axis, or else only where no other was found. A landing is the lowest such one that an atom dropped from that side relaxed into, which can lie within the sheet, or at which the proposed paths stopped at over 0.5 Å from the middle on that side, if the way from there has the same top. A barrier is the path's top over that landing, so it leaves out the energy to get away again afterwards. The binding energy is the free atom's and the empty sheet's, less that of the deepest minimum that counts, which needn't lie on the path. A height is over the sheet's middle plane, as that lies about the atom. The solid metal is bcc W.", "empty_sheet": {"cell": "N3C68", "unstrained_lattice_constant_A": 2.455, "faces_are_alike": true, "widest_straight_channel_radius_to_the_nuclei_A": 1.5, "buckling_A": 0.37, "cell_moment_muB": {"r²SCAN+rVV10": 1.0, "HSE06+rVV10": 1.0, "rev-vdW-DF2": 0.68, "RPBE": 0.87}, "work_function_of_the_upper_face_eV": 4.62, "about": "This is the lowest form that was found from starts near the plain cut. One whose atoms have hopped to other sites could be lower.", "largest_move_as_the_opening_relaxed_A": 0.21}, "free_atom_moment_muB": {"r²SCAN+rVV10": 6.0, "HSE06+rVV10": 6.0, "rev-vdW-DF2": 6.0, "RPBE": 6.0}, "outcome": "A trap lies on the path, out of which the atom has to climb about 4.2 eV in r²SCAN+rVV10, more than the barrier from above. In r²SCAN+rVV10 the opening holds the atom 5.3 eV more tightly than the perfect sheet does, so getting away costs more than passing. In its deepest minimum the guest has opened a bond of the sheet, and pushed one N 2.0 Å from its site. That minimum still counts, as each atom keeps at least half of its bonds.", "energies": {"barrier_from_above_eV": {"r²SCAN+rVV10": 2.37, "HSE06+rVV10": 2.54, "rev-vdW-DF2": 2.22, "RPBE": 2.21}, "binding_energy_eV": {"r²SCAN+rVV10": 5.88, "HSE06+rVV10": 5.61, "rev-vdW-DF2": 6.49, "RPBE": 5.33}, "top_over_the_free_atom_eV": {"r²SCAN+rVV10": -2.75, "HSE06+rVV10": -2.47, "rev-vdW-DF2": -3.45, "RPBE": -2.28}, "top_over_the_deepest_minimum_eV": {"r²SCAN+rVV10": 3.14, "HSE06+rVV10": 3.15, "rev-vdW-DF2": 3.04, "RPBE": 3.05}, "deepest_minimum_over_the_solid_metal_eV": {"r²SCAN+rVV10": 2.47}, "top_over_the_solid_metal_eV": {"r²SCAN+rVV10": 5.61}, "deepest_minimum_over_an_adatom_on_the_perfect_sheet_eV": {"r²SCAN+rVV10": -5.29, "HSE06+rVV10": -5.06, "rev-vdW-DF2": -5.81, "RPBE": -5.27}, "top_over_an_adatom_on_the_perfect_sheet_eV": {"r²SCAN+rVV10": -2.16, "HSE06+rVV10": -1.92, "rev-vdW-DF2": -2.78, "RPBE": -2.22}}, "agreement": {"barrier_from_above": "The 4 functionals span 0.33 eV (14% of r²SCAN+rVV10's value), and agree on the sign.", "binding_energy": "The 4 functionals span 1.16 eV (20% of r²SCAN+rVV10's value), and agree on the sign.", "top_over_the_free_atom": "The 4 functionals span 1.17 eV (43% of r²SCAN+rVV10's value), and agree on the sign."}, "landing_from_above": {"height_A": 1.3, "nearest_neighbours_A": {"N": [1.9, 1.9, 1.9]}, "guest_hirshfeld_moment_muB": 1.73, "guest_bader_charge_e": 1.43, "largest_move_of_a_sheet_atom_A": 0.83, "cell_moment_muB": {"r²SCAN+rVV10": 1.0, "HSE06+rVV10": 1.0, "rev-vdW-DF2": 1.0, "RPBE": 1.0}, "work_function_of_the_upper_face_eV": 3.92}, "deepest_minimum": {"height_A": -0.47, "nearest_neighbours_A": {"N": [1.79, 2.05, 2.12], "C": [1.96, 2.1, 2.49, 2.58]}, "guest_hirshfeld_moment_muB": 0.0, "guest_bader_charge_e": 1.99, "sheet_bonds_opened": ["C–N from 1.33 to 2.95 Å"], "largest_move_of_a_sheet_atom_A": 2.03, "cell_moment_muB": {"r²SCAN+rVV10": 0.0, "HSE06+rVV10": 0.0, "rev-vdW-DF2": 0.0, "RPBE": 0.0}, "work_function_of_the_upper_face_eV": 3.92}, "top_of_the_path": {"height_A": -0.86, "nearest_neighbours_A": {"N": [1.86, 1.96, 2.05], "C": [2.23, 2.23, 2.48]}, "guest_hirshfeld_moment_muB": 1.28, "guest_bader_charge_e": 1.65, "largest_move_of_a_sheet_atom_A": 1.15, "cell_moment_muB": {"r²SCAN+rVV10": 1.0, "HSE06+rVV10": 1.0, "rev-vdW-DF2": 1.0, "RPBE": 1.0}, "work_function_of_the_upper_face_eV": 4.15, "energy_of_bending_the_sheet_alone_eV": 3.79}, "lower_minimum_with_an_atom_of_the_sheet_out_of_its_place": {"under_the_deepest_that_counts_eV": 1.03, "height_A": 0.09, "from_the_axis_A": 0.73, "nearest_neighbours_A": {"N": [1.69, 2.04, 2.16], "C": [1.99, 2.12, 2.52, 2.58]}, "sheet_bonds_opened": ["C–N from 1.33 to 2.91 Å", "C–N from 1.33 to 3.03 Å"]}, "path": {"about": "From above to below, in r²SCAN+rVV10, without the finer mesh. Energies count from the landing from above, and the images' include the smearing's entropy.", "steps": [{"minimum_eV": 0.0, "height_A": 1.3, "nearest_neighbours_A": {"N": [1.9, 1.9, 1.9]}}, {"hop": "climbed", "top_eV": 1.22, "images_height_A": [1.3, 0.91, 0.31, -0.51, -0.24, -0.47], "images_eV": [0.0, 1.22, 0.34, -0.81, -1.75, -0.82], "images_cell_moment_muB": [1.0, 1.0, 1.0, 0.0, 1.0, 0.0], "its_dips_relaxed": [{"minimum_eV": -1.84, "height_A": 0.09, "nearest_neighbours_A": {"N": [1.69, 2.04, 2.16], "C": [1.99, 2.12, 2.52, 2.58]}}]}, {"minimum_eV": -0.82, "height_A": -0.47, "nearest_neighbours_A": {"N": [1.79, 2.05, 2.12], "C": [1.96, 2.1, 2.49, 2.58]}}, {"hop": "climbed", "top_eV": 2.36, "images_height_A": [-0.47, -0.46, -0.67, -0.86, -1.17, -1.2, -1.27, -1.3], "images_eV": [-0.82, -0.82, -0.24, 2.36, 0.48, 0.44, 0.09, 0.0], "images_cell_moment_muB": [0.0, 0.0, 1.0, 1.0, 3.0, 3.0, 1.0, 1.0]}, {"minimum_eV": 0.0, "height_A": -1.3, "nearest_neighbours_A": {"N": [1.9, 1.9, 1.9]}}], "crosses_this_far_from_the_axis_A": 0.8}, "structures": {"about": "Cartesian positions in Å, from r²SCAN+rVV10, of the guest and of 24 of the sheet's atoms about its way.", "cell": [[14.728, 0.0, 0.0], [-7.364, 12.755, 0.0], [0.0, 0.0, 14.0]], "empty": ["N 1.30 -0.75 -0.04", "C -1.17 2.14 -0.05", "N -0.01 1.50 -0.17", "C -1.22 3.56 -0.01", "C 1.27 -2.08 0.02", "C 2.47 -2.84 0.02", "C 2.44 -0.06 -0.05", "C 3.70 -0.72 -0.03", "C 1.16 2.13 -0.10", "C 2.41 1.39 -0.09", "C 0.00 4.27 -0.02", "C 1.22 3.56 -0.03", "C 3.70 -2.13 0.00", "C 3.64 2.10 -0.06", "C -3.69 -0.72 0.01", "C -3.69 -2.13 0.02", "C -2.47 -2.83 0.03", "C -2.44 -0.05 0.07", "N -1.30 -0.74 0.20", "C -3.65 2.10 0.01", "C -2.41 1.39 0.01", "C 0.00 -4.20 0.05", "C -1.26 -2.08 0.10", "C 0.00 -2.78 0.07"], "landing_from_above": ["W 0.00 0.00 1.65", "N 1.40 -0.81 0.65", "C -1.23 2.18 0.29", "N 0.00 1.62 0.65", "C -1.23 3.57 0.07", "C 1.28 -2.15 0.29", "C 2.47 -2.85 0.07", "C 2.51 -0.03 0.29", "C 3.71 -0.72 0.07", "C 1.23 2.18 0.29", "C 2.43 1.40 0.23", "C 0.00 4.27 0.02", "C 1.23 3.57 0.07", "C 3.70 -2.14 0.02", "C 3.66 2.11 0.04", "C -3.71 -0.72 0.07", "C -3.70 -2.14 0.02", "C -2.47 -2.85 0.07", "C -2.51 -0.03 0.29", "N -1.40 -0.81 0.65", "C -3.66 2.12 0.03", "C -2.43 1.40 0.23", "C 0.00 -4.23 0.03", "C -1.28 -2.15 0.29", "C 0.00 -2.80 0.23"], "deepest_minimum": ["W 0.76 -0.14 -0.73", "N 1.09 -1.43 -1.93", "C -1.19 2.18 0.10", "N 0.01 1.56 0.14", "C -1.23 3.59 0.14", "C 1.17 -2.20 -0.65", "C 2.44 -2.83 -0.28", "C 2.46 0.03 0.23", "C 3.66 -0.69 0.12", "C 1.21 2.22 0.19", "C 2.43 1.46 0.19", "C 0.00 4.31 0.15", "C 1.23 3.61 0.16", "C 3.65 -2.11 -0.08", "C 3.68 2.16 0.13", "C -3.63 -0.71 -0.02", "C -3.68 -2.13 -0.01", "C -2.47 -2.85 -0.06", "C -2.37 -0.04 -0.08", "N -1.19 -0.79 -0.22", "C -3.63 2.11 0.03", "C -2.38 1.40 0.01", "C -0.03 -4.29 -0.18", "C -1.25 -2.17 -0.21", "C -0.05 -2.90 -0.34"], "top_of_the_path": ["W 0.36 0.47 -0.93", "N 1.41 -1.06 -1.14", "C -1.22 2.15 0.35", "N -0.02 1.49 0.70", "C -1.23 3.55 0.28", "C 1.26 -2.26 -0.55", "C 2.48 -2.91 -0.30", "C 2.45 0.03 -0.25", "C 3.67 -0.70 -0.25", "C 1.18 2.16 0.27", "C 2.41 1.41 0.10", "C 0.00 4.29 0.26", "C 1.22 3.59 0.20", "C 3.68 -2.14 -0.28", "C 3.67 2.13 0.07", "C -3.67 -0.70 -0.06", "C -3.68 -2.12 -0.12", "C -2.45 -2.81 -0.17", "C -2.44 -0.01 -0.10", "N -1.26 -0.68 -0.46", "C -3.67 2.12 0.13", "C -2.42 1.40 0.13", "C -0.01 -4.25 -0.12", "C -1.23 -2.09 -0.33", "C -0.01 -2.83 -0.31"]}, "run_times": ["relaxation with r²SCAN+rVV10 in our DFT code (2 atoms): 4 s on 8 vCPUs (AMD EPYC).", "starting structures, relaxed by the learned potential PET-MAD-S 1.6 (71 atoms): 63 s on 4 vCPUs (AMD EPYC).", "r²SCAN+rVV10 relaxations in our DFT code, with searches for lower electronic states, 11 runs (71 to 72 atoms): 146 to 1,328 s each on 16 vCPUs (AMD EPYC, Intel Xeon).", "a search for resting places and paths, by the learned potential PET-MAD-S 1.6 (72 atoms): 1,111 s on 8 vCPUs (AMD EPYC).", "r²SCAN+rVV10 climbing elastic band in our DFT code, with a search for lower electronic states at its top, 2 runs (72 atoms): 1,456 to 1,564 s each on 16 vCPUs (AMD EPYC).", "single points in our DFT code, with searches for lower electronic states, by r²SCAN+rVV10, rev-vdW-DF2, RPBE, 5 runs (1 to 72 atoms): 49 to 657 s each on 16 vCPUs (AMD EPYC).", "HSE06+rVV10 single point in our DFT code, started from r²SCAN+rVV10's, with searches for lower electronic states, 5 runs (1 to 72 atoms): 19 to 43 s each on one H200.", "single points in our DFT code, with searches for lower electronic states, by r²SCAN+rVV10 (71 atoms): 216 s on 16 vCPUs (AMD EPYC).", "r²SCAN+rVV10 relaxation of the solid metal in our DFT code (1 atoms): 9 s on 8 vCPUs (AMD EPYC)."]}